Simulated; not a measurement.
{"formula": "LaSc5Al3", "space_group": "P6_3/mcm", "property": "plasma frequency and Fermi velocity", "method": {"name": "r²SCAN", "program": "The DFT code and BoltzTraP2 26.3.1", "known_error": "In our tests on 28 metals, its plasma frequencies missed the measured ones by 13% in the median and were mostly too high, most of all in the magnets Fe and FeSn, at 1.7 and 2.6 times the measured."}, "notes": ["BoltzTraP2 interpolated the bands from 14663 irreducible k-points. The sums over the Fermi surface are at 300 K, without spin–orbit coupling. The plasma frequency is Drude's, unscreened. All electrons are taken to have one mean free path λ, which isn't calculated. Correlations that make electrons heavier are left out."], "caution": "Some of these results are doubtful; see the notes after them.", "structure": {"cell": {"a": 8.671, "c": 6.268}, "sites": [["La", "2b", 0, 0, 0], ["Sc", "4d", "1/3", "2/3", 0], ["Sc", "6g", 0.3345, 0, 0.25], ["Al", "6g", 0.6545, 0, 0.25]], "relaxed_in": "r²SCAN", "starting_structure": "a calculated one from the Alexandria database"}, "values": {"plasma_frequency_eV": 2.49, "rms_fermi_velocity_1e5_m_per_s": 2.29, "resistivity_times_mean_free_path_1e-16_ohm_m2": 20.2, "lowest_plasma_frequency_eV": 1.55, "highest_plasma_frequency_eV": 3.72, "resistivity_times_mean_free_path_along_best_axis_1e-16_ohm_m2": 9.75, "resistivity_times_mean_free_path_along_worst_axis_1e-16_ohm_m2": 43.2}, "ground_state": {"method": "r²SCAN", "program": "dft", "energy_above_hull_meV_per_atom": 63, "magnetic_order": "none"}, "notes_on_the_results": {"notes": ["The plasma frequency is 1.55 eV in the ab plane and 3.72 along c, with a root mean square of 2.49. On their own k-mesh, these sums have 1.03 states per eV and atom at the Fermi level.", "The resistivity times λ is 43.2 × 10⁻¹⁶ Ω m² in the ab plane and 9.75 along c, with a harmonic mean of 20.2.", "These figures aren't quite converged: between the two densest k-meshes that were used, the lowest, the middle and the highest plasma frequency differ by 0.01, 0.01 and 0.22 eV, and their root mean square by 5%."]}, "run_times": {"this_property": ["r²SCAN single point with band energies, 29 runs (18 atoms, 175 k-points): from 12 s (bands at 30 k-points) to 2.0 min (bands at 1,333 k-points) on 16 vCPUs (AMD EPYC), summing to 35 min.", "BoltzTraP2, band interpolation and Boltzmann transport, 6 runs (18 atoms, 12 bands): from 3 s (30 irreducible k-points) to 40 s (2,002 irreducible k-points) on 4 vCPUs (AMD EPYC), summing to 64 s.", "BoltzTraP2, band interpolation and Boltzmann transport, 2 runs (18 atoms, 12 bands): 3.1 min (5,280 irreducible k-points) and 29 min (14,663 irreducible k-points) on 32 vCPUs (AMD EPYC).", "Together these used 26 vCPU-hours."]}}